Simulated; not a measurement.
{"formula": "Y4Bi3P", "space_group": "Cmmm", "property": "orbital make-up of the electronic states", "method": {"name": "r²SCAN+rVV10, with Löwdin's projections of the states", "program": "our DFT code", "known_error": "In our tests on 61 crystals, our DFT code and VASP agreed within 0.05 eV on a centre and 1 point on a share nine times in ten, but another choice of orbitals often changes a share by 10 to 60% of itself, and typically moves a centre by 0.1 eV, or by 0.3 for an early metal's d and 0.7 for a metal's p."}, "notes": ["Our DFT code projects the states on free atoms' orbitals, made orthogonal by Löwdin's method, and our own script averages over energy, so counts and shares are approximate.", "A shell's centre is the mean energy of the middle 80% of its filled states, over all its element's atoms, and its marks are the means around their 10% and 90% points. Its count includes its share of the bonds, so a formally empty shell has one too.", "Energies are from the Fermi level, and states are counted down to −17 eV. A shell may have gaps between its marks, so its centre is a mean and needn't be a level. Weight in a distant band can pull a mark far out, and the centre too.", "Densities of states are of both spins, and are converged to about 5%, except beside narrow peaks and in dips. Those at the Fermi level are averaged over about 0.1 eV, so beside a steep edge they take in its tail.", "The rest of the states lies in shells that aren't named, such as most elements' outer s, or in no orbital, as between the atoms. Most metals' empty p shells aren't projected on, so their neighbours' counts and shares take in part of that weight.", "The d shell of Y is wide enough to take in part of the neighbours' states, so its weight in the filled states and at the Fermi level can be too high.", "These states are calculated without spin–orbit coupling, which would split Bi 6p."], "structure": {"cell": {"a": 8.726, "b": 12.28, "c": 4.317}, "sites": [["Y", "4g", 0.231, 0, 0], ["Y", "4j", 0, 0.2394, 0.5], ["Bi", "2c", 0.5, 0, 0.5], ["Bi", "4e", 0.25, 0.25, 0], ["P", "2d", 0, 0, 0.5]], "relaxed_in": "r²SCAN+rVV10", "starting_structure": "a calculated one from the Alexandria database"}, "values": {"filled_shells": {"Y 4d": {"electrons_per_atom": 1.9, "centre_eV": null, "lower_mark_eV": null, "upper_mark_eV": -1.0}, "Bi 6s": {"electrons_per_atom": 1.6, "centre_eV": -10.81, "lower_mark_eV": -11.3, "upper_mark_eV": -10.0}, "Bi 6p": {"electrons_per_atom": 3.8, "centre_eV": -2.25, "lower_mark_eV": -3.7, "upper_mark_eV": -1.0}, "P 3p": {"electrons_per_atom": 4.1, "centre_eV": -2.74, "lower_mark_eV": -3.9, "upper_mark_eV": -1.8}}, "states_at_the_fermi_level_per_eV_per_atom": 0.13, "mean_states_per_eV_per_atom_in_ranges_from_the_fermi_level": {"−1.5 to 0 eV": 0.41, "−0.3 to 0 eV": 0.11, "0 to 0.3 eV": 0.13, "0 to 1.5 eV": 0.32}, "shares_at_the_fermi_level_percent": {"Y 4d": 60, "Bi 6p": 31, "P 3p": 5, "the rest": 3}, "states_at_the_fermi_level_per_eV_per_atom_of_its_element": {"Y 4d": 0.16, "Bi 6s": 0.001, "Bi 6p": 0.11, "P 3p": 0.055}}, "ground_state": {"method": "r²SCAN+rVV10", "program": "our DFT code", "energy_above_hull_meV_per_atom": 61, "magnetic_order": "none"}, "notes_on_the_results": {"notes": ["Part of Y 4d lies far down, among the s bands, which pull its lower mark down to −8.2 eV, and can pull its centre too, which comes out at −2.57 eV, so neither is given as a value.", "Within 1.5 eV of the Fermi level the density of states, per eV and atom and averaged over about 0.1 eV, is highest (0.75) at −1.25 eV. It stays above half of that from −2.88 to −0.73 eV, which reaches beyond those 1.5 eV. Within 1.5 eV of the Fermi level it is lowest (0.11) at −0.05 eV."]}, "run_times": {"this_property": ["Our DFT code, r²SCAN+rVV10 single point with density of states (8 atoms, 200 k-points, 1,215-point k-mesh for the density of states): 22 s on 16 vCPUs (AMD EPYC)."]}}